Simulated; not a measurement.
{"step": "SiH4* → SiH3* + H*", "covered_by": "Cl*, 14 in the cell, or 9.2 a nm²", "face": "TaSi₂(10-12)", "about": "Part of a network of reactions for the thermal atomic layer deposition of TaSi2 on itself. The slab was cut from the crystal at rev-vdW-DF2's lattice (a = 4.800, c = 6.586 Å), and is 7.6 Å thick, with its lowest 52% of atoms held and Si outermost. In rev-vdW-DF2 it had the lowest surface energy of 24 endings of 6 low-index faces that aren't polar, each in its smallest cell, at chemical potentials midway between those of the film's equilibria with its two neighbouring solids. In rev-vdW-DF2's tests of this slab with Cl, CO and an adatom, a finer k-mesh than the energies' moved an energy of adsorption by up to 0.009 eV (0.6%), a wider cell (where the site was the same) by 0.01 eV (0.7%), and more held layers by 0.06 eV (3.8%), where the percentages are of those energies' mean size.", "method": "Plane-wave PAW DFT in our DFT code. rev-vdW-DF2 made the structures and vibrations, from starts that learned potentials proposed, and r²SCAN+rVV10, optB88-vdW and RPBE are single points on those structures. optB88-vdW is close kin to rev-vdW-DF2, so their agreement shows little. RPBE has no dispersion, so it binds large fragments too weakly, to the slab and to each other. A star marks what is adsorbed. Energies are electronic, with no zero-point energy unless they say so. PET-MAD ran with D3 dispersion. The slab is Ta27Si60, with its lowest 45 atoms held, in a cell of 1.53 nm² by 25 Å, with a dipole correction. Its k-mesh is 2×2 shifted for structures and 3×3 shifted for energies, which are extrapolated from a Gaussian smearing of 0.2 eV. Each energy had a search for lower electronic states. rev-vdW-DF2's also tested for a magnet, and the other methods have spin only where it found one. In a bond or a structure the slab's atoms are marked (s) and the layer's (l), and z is from the slab's highest atom under the layer alone. Atoms count as bonded within 1.22 times the sum of their covalent radii plus 0.1 Å, and hollows of different stacking aren't told apart. Wavenumbers are with the slab held still, so by the reduced mass the stretch of a bond to one of its atoms is too low, by up to about half where that atom is much the lighter. The layer is held still too, so the stretch of a heavy atom's bond to one of its light atoms can be several times too low. The layer's copies are spectators, and whatever the equation names is added to them. Every structure has that same count, which stay whole on the slab but are arranged anew, and its energy is taken against the layer alone, as its own search arranged it, which needn't be the lowest way. What is added can squeeze the spectators into the rest of a small cell, which can cost more than on a wide face at this coverage. Only a metal atom that is added, bare or in a complex, may bond to spectators, and not if one of its ligands is their like. Any other bond to one counts as another species, and so as another step. Whether such a layer would form, or last at a process's temperature, isn't tested here. Each reactant and product is at its lowest found, in a cell of its own with the whole layer. But SiH4* was sought by landing the free molecule, so a lower form may lie behind a barrier. A path may pass through such a form, and the values still count from the given one.", "the_layer_alone_in_rev-vdW-DF2": {"copies_by_their_bonds": {"Cl to 1 Si and 1 Ta": 8, "Cl to 1 Si": 6}, "it_rebuilds_the_face": "It moves atoms of the slab by up to about 1.4 Å."}, "search": "The learned potential PET-MAD began 18 scans and 40 guesses with the bonds half made, tried tops in 64 further arrangements of the spectators, and refined the lowest. DFT tried 2 of its lowest paths, and a lower one may exist. Moves between sites, of the spectators too, are taken to be faster than the step.", "known_errors": ["Against 15 barriers of small molecules on Ru, Rh, Ir and NiAl, derived from measurements (three are those of functionals that match molecular beams, one of them RPBE), the mean absolute error was 0.41 eV (46% of the mean size) in rev-vdW-DF2, 0.50 (55%) in r²SCAN+rVV10, 0.35 (39%) in optB88-vdW and 0.16 (18%) in RPBE. On average rev-vdW-DF2 put the 7 from the gas 0.56 eV (77%) too low, the 5 splittings on the surface 0.29 eV (31%) too low and the 3 recombinations 0.28 eV (22%) too high. In rev-vdW-DF2, 29 differences between them of over 0.2 eV (0.87 on average) were 58% off, and 86% had the right sign. So rev-vdW-DF2 missed our pass mark (0.2 eV and 25%, with differences under 50% off and 85% right in sign). RPBE met it. Trends between faces are barely tested. No measured case had a halogen, a precursor or a large ligand, or was on Mo or a silicide.", "That check is of clean faces. Among spectators only two values were checked, water's binding among O on Ru and CO's barrier to burning among O on Rh (with 0.44 of a layer, against the measured 0.5), and the mean absolute error was 0.18 eV (20% of the mean size) in rev-vdW-DF2, 0.33 (37%) in r²SCAN+rVV10, 0.18 (21%) in optB88-vdW and 0.27 (30%) in RPBE. These are too few for a pass.", "A lower arrangement may exist. A fragment that is no step's reactant has seldom had such a start.", "Of 161 random states and tops on covered faces, a search twice as long from another seed found one lower by over 0.1 eV for 29 (18%), by 1.12 eV at most, and only a higher one for 25. It found one for 1 of the 2 that had none.", "In 14 random cases with no spin in the narrower cells, VASP's r²SCAN+rVV10 gave the saddles' heights over their two ends within 0.008 eV of this program's on average (1.0% of their mean size), and 0.04 eV at worst."], "outcome": "The top is a saddle that was converged on DFT's forces, with a negative curvature along its mode. DFT relaxations from its two sides gave the structures before and after it. Those could stop at 0.05 eV/Å, so either may be a shelf and no true minimum.", "top_above_the_reactants_eV": {"covered": {"rev-vdW-DF2": 0.96, "r²SCAN+rVV10": 0.93, "optB88-vdW": 1.25, "RPBE": 1.64, "range": "0.71 eV, 59% of their mean size (0.32 eV without RPBE)"}, "clean": {"rev-vdW-DF2": 0.05, "r²SCAN+rVV10": 0.06, "optB88-vdW": 0.07, "RPBE": 0.07}}, "top_above_the_free_molecule_eV": {"covered": {"rev-vdW-DF2": 0.75, "r²SCAN+rVV10": 0.74, "optB88-vdW": 0.97, "RPBE": 1.75, "range": "1.01 eV, 96% of their mean size (0.23 eV without RPBE)", "signs": "agree"}, "clean": {"rev-vdW-DF2": -0.76, "r²SCAN+rVV10": -0.85, "optB88-vdW": -0.58, "RPBE": -0.13}}, "top_above_the_products_eV": {"covered": {"rev-vdW-DF2": 0.25, "r²SCAN+rVV10": 0.18, "optB88-vdW": 0.29, "RPBE": -0.08, "range": "0.37 eV, 185% of their mean size (0.11 eV without RPBE)"}, "clean": {"rev-vdW-DF2": 0.48, "r²SCAN+rVV10": 0.59, "optB88-vdW": 0.57, "RPBE": 0.46}}, "reaction_energy_eV": {"covered": {"rev-vdW-DF2": 0.71, "r²SCAN+rVV10": 0.75, "optB88-vdW": 0.95, "RPBE": 1.73, "range": "1.02 eV, 99% of their mean size (0.24 eV without RPBE)", "signs": "agree"}, "clean": {"rev-vdW-DF2": -0.43, "r²SCAN+rVV10": -0.53, "optB88-vdW": -0.5, "RPBE": -0.39}}, "rise_of_the_top_from_the_clean_face_eV": {"rev-vdW-DF2": 1.52, "r²SCAN+rVV10": 1.59, "optB88-vdW": 1.55, "RPBE": 1.87, "range": "0.35 eV, 21% of their mean size (0.07 eV without RPBE)", "signs": "agree"}, "rates": {"about": "By transition-state theory, at kT/h over the highest in free energy of the top and the two sides, with no tunnelling, diffusion or count of equivalent paths. Where two fragments meet, a constant is per site, and is to be multiplied by both coverages. The adsorbate's atoms vibrate harmonically on a rigid slab, with imaginary modes and those under 50 cm⁻¹ raised to that, which understates the entropy of what is loosely bound. They leave out the layer's own vibrations and the entropy of its arrangements.", "°C": [200, 300, 400], "forward": {"rev-vdW-DF2_zero_point_change_to_the_top_eV": -0.04, "rev-vdW-DF2_prefactor_over_the_top_at_300_°C_per_s": "8.0e+09", "log10_rate_constant_per_s": {"rev-vdW-DF2": [0.1, 1.8, 2.9], "r²SCAN+rVV10": [0.5, 2.0, 3.1], "optB88-vdW": [-2.9, -0.8, 0.8], "RPBE": [-8.8, -5.5, -3.2], "range": [9.3, 7.5, 6.3], "range_without_RPBE": [3.4, 2.8, 2.3]}}, "backward": {"rev-vdW-DF2_zero_point_change_to_the_top_eV": -0.09, "rev-vdW-DF2_prefactor_over_the_top_at_300_°C_per_s": "6.4e+12", "log10_rate_constant_per_s": {"rev-vdW-DF2": [11.1, 11.4, 11.7], "r²SCAN+rVV10": [11.8, 12.1, 12.2], "optB88-vdW": [10.6, 11.0, 11.3], "RPBE": [13.0, 13.1, 13.1], "range": [2.4, 2.1, 1.8], "range_without_RPBE": [1.2, 1.1, 0.9]}}, "from_the_gas": {"about": "Of an ideal gas that is trapped at every collision, and then either leaves or takes this step, on 15 sites a nm². It assumes a free way to where the path begins, which may be a ready hole in the layer, so the real chance may be orders of magnitude lower.", "collisions_per_site_and_s_at_10_Pa": [14000.0, 13000.0, 12000.0], "log10_chance_per_collision_if_the_way_in_is_free": {"rev-vdW-DF2": [-11.7, -10.2, -9.2], "r²SCAN+rVV10": [-11.5, -10.1, -9.1], "optB88-vdW": [-13.9, -12.1, -10.7], "RPBE": [-23.9, -20.2, -17.6], "range": [12.4, 10.1, 8.5], "range_without_RPBE": [2.4, 2.0, 1.6]}}}, "in_rev-vdW-DF2": {"apart": {"SiH4*": "it lies clear of the slab", "H*": "H to 1 Si and 1 Ta", "SiH3*": "Si to 1 Si and 1 Ta; H to 1 Ta"}, "along_the_path": {"before": {"eV_against_the_top_on_the_structures_mesh": 0.0, "parting_Si1–H4_Å": 1.86, "bonded": "Si to 3 Si and 2 Ta; H to 1 Si; H to 1 Ta (×2)"}, "top": {"eV_against_the_top_on_the_structures_mesh": 0.0, "parting_Si1–H4_Å": 2.03, "bonded": "Si to 3 Si and 2 Ta; H to 1 Si; H to 1 Ta (×2)"}, "after": {"eV_against_the_top_on_the_structures_mesh": -0.01, "parting_Si1–H4_Å": 2.34, "bonded": "Si to 3 Si and 2 Ta; H to 1 Si; H to 1 Si and 1 Ta; H to 1 Ta"}}, "at_the_top": {"bonds_to_the_slab_Å": {"Si1–Ta(s)": [2.58, 2.64], "Si1–Si(s)": [2.72, 2.79, 2.9], "H3–Si(s)": [1.69], "H4–Ta(s)": [1.82], "H5–Ta(s)": [1.87]}, "own_bonds_Å": {"Si1–H2": 1.48, "Si1–H3": 1.61, "Si1–H5": 1.72}, "bader_charge_e": -0.73, "bader_charges_e": {"Si1": 1.41, "H2": -0.56, "H3": -0.71, "H4": -0.35, "H5": -0.52}, "work_function_eV": {"the_layer_alone": 5.46, "with_it": 5.46}, "wavenumbers_cm-1": "173i 218 234 304 540 552 600 633 709 1112 1271 1541 1554 1697 2209", "to_the_nearest_spectators_Å": ["H3–Cl(l) 2.51", "H3–Cl(l) 2.73", "H5–Cl(l) 2.96"], "structure_Å": "Si1 0.00 0.00 -0.12; H2 -0.22 -0.12 1.34; H3 1.05 1.20 0.10; H4 -1.94 -0.49 -0.47; H5 1.19 -1.24 -0.02; Ta(s) -1.49 -0.22 -2.21; Ta(s) 1.40 -1.39 -1.87; Si(s) -1.03 2.30 -1.32; Si(s) -0.93 -2.60 -1.00; Si(s) 2.26 1.16 -1.08; Cl(l) 0.71 2.91 1.91; Cl(l) 3.73 1.43 0.55; Cl(l) 3.68 -1.73 1.50"}}, "notes": ["SiH4* is bound differently on the clean face (Si to 1 Si and 2 Ta; H to 1 Ta (×2)), so the two faces' values are of unlike states.", "Where a top lies below the reactants or the products, the barrier is only the rise to the higher of those.", "In RPBE the reactant lies above the free molecule at this structure, so barriers and rates from that state mean little there."], "doubts": ["Some of these results are doubtful; see the notes after them."], "notes_on_the_results": {"doubts": ["SiH4*, with the layer, moves an atom of the slab by about 1.41 Å, so it doesn't simply lie on the face as that was cut.", "In rev-vdW-DF2 1 of 6 starts of SiH4* didn't stay as they were. The lowest of those became SiH3* + H*, 0.95 eV above the given state, which may be short-lived.", "In rev-vdW-DF2 2 of 4 starts of SiH4* on the clean face didn't stay as they were. The lowest of those became SiH3* + H*, 0.23 eV above the given state, which may be short-lived.", "H*, with the layer, moves an atom of the slab by about 1.41 Å, so it doesn't simply lie on the face as that was cut.", "SiH3*, with the layer, moves an atom of the slab by about 1.43 Å, so it doesn't simply lie on the face as that was cut.", "The top, with the layer, moves an atom of the slab by about 1.37 Å, so it doesn't simply lie on the face as that was cut.", "The layer itself may not last. In rev-vdW-DF2 a structure of it in which one of the slab's atoms left its site lay 0.32 eV lower, and was set aside."]}, "run_times": ["a search for a fragment's layers with the learned potential PET-MAD (108 atoms): 3,490 s on 16 vCPUs (AMD EPYC).", "anneals by molecular dynamics, and relaxations with a learned potential, and not DFT (101 atoms): 125 s on one shared H100.", "relaxations with a learned potential, and not DFT (101 atoms): 1 s on one shared H100.", "rev-vdW-DF2 relaxation of a slab in our DFT code, 5 runs (101 atoms): 106 to 196 s each on 16 vCPUs (AMD EPYC).", "rev-vdW-DF2 single point on a slab in our DFT code, with a search for lower electronic states, 3 runs (101 to 106 atoms): 53 to 414 s each on 16 vCPUs (AMD EPYC).", "a search for a fragment's poses with the learned potential PET-MAD (92 atoms): 251 s on 16 vCPUs (AMD EPYC).", "a search for a step's saddles with the learned potential PET-MAD, 2 runs (92 to 106 atoms): 328 to 896 s each on 16 vCPUs (AMD EPYC, Intel Xeon).", "a search for a fragment's poses among spectators with the learned potential PET-MAD (106 atoms): 1,608 s on 16 vCPUs (AMD EPYC).", "rev-vdW-DF2 search for a saddle and its ends in our DFT code, with the learned potential PET-MAD choosing the steps (106 atoms): 1,018 s on 16 vCPUs (Intel Xeon).", "r²SCAN+rVV10 single point on a slab in our DFT code, with a search for lower electronic states, 2 runs (101 to 106 atoms): 192 to 291 s each on 16 vCPUs (AMD EPYC).", "optB88-vdW single point on a slab in our DFT code, with a search for lower electronic states, 2 runs (101 to 106 atoms): 86 to 100 s each on 16 vCPUs (AMD EPYC).", "RPBE single point on a slab in our DFT code, with a search for lower electronic states, 2 runs (101 to 106 atoms): 56 to 71 s each on 16 vCPUs (AMD EPYC).", "rev-vdW-DF2 force constants of an adsorbate by finite differences in our DFT code (106 atoms): 727 s on 16 vCPUs (AMD EPYC)."]}